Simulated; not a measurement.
{"formula": "Ta3N5", "space_group": "Cmcm", "property": "a calculation that gave no result", "of": {"calculation": "a search for hops in a learned potential", "settings": {"ion": "N", "by": "interstitial"}}, "method": {"name": "a search for hops in a learned potential, for the crystal as relaxed in r²SCAN", "program": "UPET 0.3.1, and the DFT code"}, "notes": ["The remaining notes are on the crystal's structure and ground state.", "The gap in r²SCAN is typically 20 to 30% too narrow, by our tests."], "structure": {"cell": {"a": 3.873, "b": 10.261, "c": 10.296}, "sites": [["Ta", "4c", 0, 0.1968, 0.25], ["Ta", "8f", 0, 0.1333, 0.56], ["N", "4c", 0, 0.763, 0.25], ["N", "8f", 0, 0.047, 0.1188], ["N", "8f", 0, 0.3079, 0.0741]], "relaxed_in": "r²SCAN", "starting_structure": "a measured one from the Crystallography Open Database"}, "ground_state": {"method": "r²SCAN", "program": "dft", "energy_above_hull_meV_per_atom": 0, "magnetic_order": "none"}, "notes_on_the_results": {"notes": ["No barrier is given for interstitial N, since the search in the learned potential failed to reach the saddle of a hop that may decide the barrier, and a second search, in PET-OMat, gave no sound path either. So DFT had no sound path to calculate. The search ran in the learned potential PET-MAD, in a supercell of 80 atoms that repeats every 10.3 Å, with the crystal's lattice held. The interstitial and its saddles were then relaxed again in a cell of 320 atoms (15.0 Å), whose energies are given. The potential has no notion of charge. The interstitial is at (0.19, 0.05, 0.12), with 3 Ta at 2.07 to 2.16 Å and 1 N at 1.49 Å. Energies are counted from the interstitial's lowest form. The lowest hops are one of 2.80 Å, with its saddle at 1.70 eV; one of 2.74 Å, at 2.56 eV; another of 2.74 Å, at 2.65 eV in the smaller cell; one in which 2 atoms move together, by 2.80 and 2.74 Å, at 3.63 eV; one in which 2 atoms move together, by 4.13 and 2.74 Å, at 3.64 eV. A saddle that is given only for the smaller cell couldn't be followed into the larger. Of 40 candidate hops, 8 were followed to a saddle. As the potential relaxes them, without DFT, the hops that it followed to a saddle cross the crystal along c at 2.56 eV, which is at best an upper limit. That figure doesn't count as a value. Halfway along, and roughly relaxed by the potential in the smaller cell, 2 hops whose saddles weren't reached lie at 0.00 eV and 0.81 eV. The search broke down there, so that is no result. Every barrier, place, length and energy here, but the perfect crystal's, comes from structures that the learned potential relaxed and DFT didn't. Fixed settings of the search for hops, unless a run says otherwise: BFGS relaxes the defect's forms to 0.015 eV/Å or for 150 steps, whichever comes first. A band starts with 5 to 9 images between its ends, and has springs of 1 eV/Å² and the improved tangent. FIRE moves it to 0.3 eV/Å or for 25 steps, and then, with its top image climbing and looser limits for the others, to 0.04 eV/Å or for 80 steps. A band that passes a resting place is split there. A top image that hasn't settled is then moved on its own, by BFGS. A hop is given up if its ends relax to other places, if over 0.12 eV/Å is left on its top image, or if an atom jumps over 2.2 Å between images. In a larger cell BFGS relaxes each form and saddle to 0.01 eV/Å or for 110 steps, with a saddle kept from moving along its band. Any band still running 120 minutes into the search is stopped, and so is any relaxation at 180 minutes. Within one search, any second potential only recalculates the energies, with no atom moved, and its figures aren't given here."]}, "run_times": {"this_calculation": ["The learned potential PET-MAD, relaxations and nudged elastic bands for an interstitial's hops (81 atoms, at least 8 paths, minima and saddles relaxed again with 321 atoms): 2.0 h on 16 vCPUs (AMD EPYC).", "The learned potential PET-OMat, relaxations and nudged elastic bands for an interstitial's hops (81 atoms, at least 3 paths, minima and saddles relaxed again with 321 atoms): 2.1 h on 16 vCPUs (AMD EPYC).", "Together these used 66 vCPU-hours."]}}